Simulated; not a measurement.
{"material": "amorphous Ta₆₃Hf₂₇Ba₁₀ oxide", "family": "optical oxide films and glasses", "design": {"base": "Ta", "second": "Hf", "second_percent": 27, "third": "Ba", "third_percent": 10, "fourth": null, "fourth_percent": 0}, "nominal_atomic_percent": {"Ba": 3.11, "Hf": 8.4, "O": 68.9, "Ta": 19.6}, "method": "The learned potential PET-MAD-S 1.6 cooled 6 melts of about 102 atoms (starting temperature 4200 to 4500 K) at 92 to 99 K/ps, with its pressure corrected to DFT's, to 45% of their starting temperature, and then to 300 K in a few ps. r²SCAN+rVV10 then relaxed each glass's atoms and volume at 0 K. Springs kept the hot anions from pairing. So fast a quench leaves more disorder than a real glass has, and the composition may really crystallise or unmix. VASP then calculated the cells in r²SCAN+rVV10 at one k-point, without spin. A cell counts as relaxed if no force is over 0.15 eV/Å. A learned potential proposes how the ions follow a strain or a field, and directions in which it slides are pinned. That can leave one cell's modulus a fifth too high. The moduli are Voigt's averages, an upper bound. Neighbours are counted within 1.32 times the cation's usual distance to its three nearest anions, and their means are over the cations. The mean bond length averages each kind of bond's median. The formation energy is from the elements' crystals and molecules, whose runs had their own cutoff and k-meshes, with no correction. The electrons' responses are plain r²SCAN's. The spectrum is of independent electrons on a finer mesh, with the empty bands raised by HSE06's shift. Tauc's line is fitted where α is 30,000 to 200,000 per cm, and no gap is given where it ends well below the cells' lowest transitions. The index is at 633 nm, from ε∞ in a finite field, with that spectrum's dispersion.", "check_against_measurements": {"summary": "Against measurements on dense films and bulk glasses of oxides and oxynitrides, this method's mean error, and its root-mean-square error in a change, were: density 1% low and 5% (45 cases); Young's modulus 18% low and 21% (29 cases); index 1% high and 3% (34 cases); dielectric constant κ 3% low and 37% (76 cases); Tauc gap 13% low and 23% (31 cases, and 1 with no value). Over amorphous materials of all sorts, they were 1% high and 2% for 50 bond lengths, and 1% high and 13% for 53 coordination numbers. No formation energy or thermal conductivity was compared.", "properties": {"density": {"bar": "met", "least_change_taken_as_resolved": "12%"}, "Young's modulus": {"bar": "missed, with an error in a change of 21% (23% among films), against a bar of 11% and 64% for predicting no change", "least_change_taken_as_resolved": "26%"}, "refractive index": {"bar": "missed, with an error in a change of 4.1% among films, against a bar of 3.5% and 19% for predicting no change", "least_change_taken_as_resolved": "7%"}, "dielectric constant κ": {"bar": "missed, with an error in a change of 37% (45% among films), against a bar of 15% and 90% for predicting no change", "least_change_taken_as_resolved": "57%"}, "Tauc gap": {"bar": "missed, with an error in a change of 23%, against a bar of 9% and 39% for predicting no change", "least_change_taken_as_resolved": "26%"}, "mean bond length": {"bar": "missed, with an error in a change of 2.7% among films, against a bar of 2% and 22% for predicting no change", "least_change_taken_as_resolved": "4%"}, "mean coordination number": {"bar": "missed, with an error in a change of 13% (15% among films), against a bar of 10% and 69% for predicting no change", "least_change_taken_as_resolved": "17%"}}}, "density_g_per_cm3": {"mean": 7.844, "standard_error": 0.104, "cells": 6}, "youngs_modulus_gpa": {"mean": 96.075, "standard_error": 5.752, "cells": 5}, "refractive_index": {"mean": 2.05, "standard_error": 0.022, "cells": 4}, "static_dielectric_constant": {"mean": 17.757, "standard_error": 0.786, "cells": 4}, "tauc_gap_ev": {"mean": 4.921, "standard_error": 0.063, "cells": 4}, "mean_coordination": {"mean": 6.242, "standard_error": 0.036, "cells": 6}, "mean_bond_length_angstrom": {"mean": 2.143, "standard_error": 0.005, "cells": 6}, "formation_energy_ev_per_atom": {"mean": -3.254, "standard_error": 0.009, "cells": 6}, "reuss_lower_bound_on_youngs_modulus_gpa": 83.222, "neighbours": {"Ba": {"O": {"number": 9.211, "median_distance_angstrom": 2.888}}, "Hf": {"O": {"number": 6.392, "median_distance_angstrom": 2.103}}, "O": {"Ba": {"number": 0.416, "median_distance_angstrom": 2.888}, "Hf": {"number": 0.774, "median_distance_angstrom": 2.103}, "Ta": {"number": 1.627, "median_distance_angstrom": 1.972}}, "Ta": {"O": {"number": 5.708, "median_distance_angstrom": 1.972}}}, "spectrum": {"note": "Near and below the gap it includes the defect states that so fast a quench leaves.", "photon_energy_ev": [3.9, 4.4, 4.9, 5.4, 5.9, 6.4, 6.9, 7.4, 7.9], "epsilon_2": [0.0, 0.0, 0.022, 0.553, 2.153, 3.804, 4.743, 5.035, 4.795]}, "notes_on_the_results": {"remarks": ["Cell 6 gave no elastic constants. They came out unstable, which this method's noise can cause.", "HSE06's highest filled and lowest empty levels at Γ, which may be a defect's, lie 4.93, 4.96, 4.79, 5.09 eV apart in the cells. It puts the six levels on each side of the gap 1.07 eV further apart, on average, than r²SCAN does.", "Tauc's line is fitted to the cells' mean r²SCAN spectrum of independent electrons, raised by that much, where α is 30,000 to 200,000 cm⁻¹. α first reaches 10,000 cm⁻¹ at 5.05 eV and 100,000 cm⁻¹ at 5.55 eV.", "The cells' own indices are 2.033, 2.051, 2.109, 2.006, and those cells' mean density is 7.779 g/cm³."]}, "run_times": ["melt and quench on the learned potential PET-MAD-S 1.6 (with VASP's single points, to correct its pressure), 6 runs (100 to 103 atoms): 7,347 to 13,250 s each on 4 vCPUs (AMD EPYC).", "r²SCAN+rVV10 relaxation in VASP, 6 runs (100 to 103 atoms): 678 to 1,266 s each on 16 vCPUs (AMD EPYC, Intel Xeon).", "r²SCAN response to a field in VASP, 4 runs (100 to 103 atoms): 1,302 to 4,311 s each on 16 vCPUs (AMD EPYC, Intel Xeon).", "r²SCAN+rVV10 force constants in VASP, 4 runs (100 to 103 atoms): 511 to 1,373 s each on 16 vCPUs (AMD EPYC, Intel Xeon).", "r²SCAN+rVV10 elastic constants in VASP, 5 runs (100 to 103 atoms): 1,520 to 2,696 s each on 16 vCPUs (AMD EPYC, Intel Xeon).", "HSE06 levels in VASP, 4 runs (100 to 103 atoms): 309 to 557 s each on 16 vCPUs (AMD EPYC, Intel Xeon).", "r²SCAN optical spectrum in VASP, 4 runs (100 to 103 atoms): 574 to 1,012 s each on 16 vCPUs (Intel Xeon).", "r²SCAN+rVV10 elastic constants in VASP, with no result: 1,485 s on 16 vCPUs (AMD EPYC)."]}